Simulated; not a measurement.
{"formula": "Sr2PdRhO6", "space_group": "C2/m", "property": "relaxed structure and formation energy", "method": {"name": "r²SCAN", "program": "dft", "known_error": "On oxides and halides in our tests, it missed measured formation enthalpies by 0.07 eV per atom and volumes by 1% on average. Its competing phases and elements may have used any of our builds. Put on one zero, their energies agreed within 0.13 meV per atom in nine of ten, but about one magnetic run in fifty ended in another state."}, "notes": ["A learned potential took the relaxation's first steps, and DFT finished it. No distortion of lower symmetry was looked for, except any that an order of spins or orbitals brings, so the crystal may be unstable against one.", "The hull is built from a list of measured and predicted phases of these elements, in the same method. Most of those were relaxed by a learned potential and then loosely by DFT, which in a few left the potential's cell as it was.", "In our tests the cohesive energies of 22 transition metals missed by 0.4 eV per atom on average, and a compound carries its elements' errors in proportion.", "The states at the Fermi level are averaged over about 0.1 eV.", "A label such as O1 counts that element's sites, in the structure's order.", "The formation energy is relative to fcc Sr (ferromagnetic in r²SCAN, unlike the real metal; the moments lower that metal by about 8 meV per Sr atom), fcc Pd (ferromagnetic in r²SCAN, unlike the real metal; the moments lower that metal by about 10 meV per Pd atom), fcc Rh and O₂ molecules.", "Our list of phases has no other structure of this formula, so none was compared.", "Without a U, r²SCAN can turn an insulating oxide or halide with moments into a metal.", "The calculation leaves out spin–orbit coupling, which is strong on Rh, and can change or remove the moments, and with them the order and any gap.", "r²SCAN can give a metal moments that are too large, or that the real one lacks, and can choose the wrong order."], "caution": "Some of these results are doubtful; see the notes after them.", "values": {"formation_energy_eV_per_atom": -1.663, "energy_above_hull_meV_per_atom": 78, "cohesive_energy_eV_per_atom": 4.68, "band_gap_eV": 0.0, "states_at_fermi_level_per_eV_per_atom": 0.19, "unenhanced_sommerfeld_coefficient_mJ_per_K2_per_mol_of_atoms": 0.44, "density_g_per_cm3": 5.94, "volume_Å3_per_atom": 13.44, "magnetic_order": "ferromagnetic", "kind_of_order_is_decided_in_this_method": false, "net_moment_μB_per_formula_unit": 3.0, "dimensions_of_bonding": 3, "is_polar": false, "nearest_neighbours_Å": {"Rh–O": 1.88, "Pd–O": 1.98, "Sr–O": 2.46}, "neighbours": {"Sr": "8 O at 2.46 to 2.94 Å [2 more O at 3.40 Å]", "Pd": "4 O at 1.98 Å [PdO₄ square, angles 85 to 95°]", "Rh": "6 O (2 at 1.88 and 4 at 1.98 Å) [RhO₆ octahedron, angles 85 to 95°]", "O1": "1 Rh at 1.88 Å and 4 Sr (1 at 2.46, 2 at 2.79 and 1 at 2.94 Å)", "O2": "1 Pd at 1.98 Å, 1 Rh at 1.98 Å (Pd–O–Rh 138°) and 2 Sr at 2.52 Å"}, "shortest_distances_of_other_pairs_Å": {"Sr–Pd": 3.22, "Sr–Rh": 3.37, "Sr–Sr": 3.56, "Pd–Rh": 3.7}, "lowest_mixture_of_other_formulas": [{"formula": "Sr2Rh3O8", "space_group": "C2/m", "share_of_atoms": 0.433, "formation_energy_eV_per_atom": -1.652, "structure_is_from": "Alexandria"}, {"formula": "Sr7Pd4O15", "space_group": "Pc", "share_of_atoms": 0.4, "formation_energy_eV_per_atom": -1.985, "structure_is_by_analogy": true}, {"formula": "Sr2Pd3O8", "space_group": "C2/m", "share_of_atoms": 0.167, "formation_energy_eV_per_atom": -1.389, "structure_is_from": "Alexandria"}], "energy_above_that_mixture_meV_per_atom": 78}, "structure": {"cell": {"a": 10.504, "b": 5.391, "c": 5.056, "beta": 110.18}, "sites": [["Sr", "4i", 0.2285, 0, 0.7101], ["Pd", "2a", 0, 0, 0], ["Rh", "2d", 0, 0.5, 0.5], ["O", "4i", 0.325, 0, 0.2284], ["O", "8j", 0.0721, 0.2469, 0.3043]], "relaxed_in": "r²SCAN", "before_relaxation": {"source": "a calculated one from the Alexandria database", "space_group": "C2/m", "cell": {"a": 10.726, "b": 5.459, "c": 5.12, "beta": 110.59}, "sites": [["Sr", "4i", 0.23, 0, 0.7104], ["Pd", "2a", 0, 0, 0], ["Rh", "2d", 0, 0.5, 0.5], ["O", "4i", 0.3247, 0, 0.2242], ["O", "8j", 0.074, 0.2466, 0.3054]]}}, "notes_on_the_results": {"notes": ["Through its 8 O, Sr shares faces with 2 Sr and 1 Rh, edges with 2 Sr, 1 Pd and 2 Rh, and corners with 4 Sr, 2 Pd and 1 Rh. Through its 4 O, Pd shares edges with 2 Sr, and corners with 4 Sr and 4 Rh. Through its 6 O, Rh shares faces with 2 Sr, edges with 4 Sr, and corners with 2 Sr and 4 Pd.", "The magnetic order is undecided, since the lowest states are too close to rank with confidence.", "It has no gap, as the valence and conduction bands overlap, by at least 0.35 eV."]}, "run_times": {"relaxation_and_ground_state": ["The learned potential PET-MAD, first guess at the structure, which DFT may not use (10 atoms): 13 s on 4 vCPUs (AMD EPYC).", "r²SCAN single point, 9 runs (10 atoms): from 10 s (135 k-points, light settings) to 15 s (192 k-points, spin-polarised, light settings) on 4 vCPUs (Intel Xeon), summing to 2.0 min.", "r²SCAN single point, 12 runs (spin-polarised): from 8 s (20 atoms, 72 k-points, light settings) to 97 s (40 atoms, 216 k-points) on 16 vCPUs, summing to 6.6 min.", "r²SCAN relaxation, 2 runs (spin-polarised): 45 s (10 atoms, 300 k-points, 7 steps) and 87 s (40 atoms, 84 k-points, 5 steps) on 16 vCPUs (Intel Xeon).", "r²SCAN single point with band energies, 4 runs (10 atoms, 864 k-points, spin-polarised): from 21 s (bands at 26 k-points) to 41 s (bands at 453 k-points) on 16 vCPUs, summing to 1.9 min.", "Together these used 3.0 vCPU-hours."]}}